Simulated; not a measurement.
{"formula": "LiPbBrCl2", "space_group": "Cmcm", "property": "Bader charges", "method": {"name": "r²SCAN+rVV10, with Bader's analysis of the density", "program": "our DFT code", "known_error": "In our tests on over 100 crystals, our DFT code's and VASP's mean charges of an element differed by 0.01 e in the median, and by about 0.3 e at most, in perchlorates, where our DFT code's match a calculation with all the electrons."}, "notes": ["A Bader charge is not an oxidation state: in a salt it's usually smaller, and in an alloy it also counts how the atoms share the space.", "Our own script averages the atoms' charges, and gives any maximum of the density on a bond between two like atoms of a non-metal or metalloid to those atoms.", "The values leave out spin–orbit coupling.", "The remaining notes are on the crystal's structure and ground state.", "Without spin–orbit coupling, the gap in r²SCAN+rVV10 of a halide of Tl or Pb is typically about 10% too narrow.", "With spin–orbit coupling a gap in r²SCAN+rVV10 is usually too narrow, so it needn't be nearer the real one than the gap without."], "values": {"mean_charges_e": {"Li": 0.92, "Pb": 1.31, "Br": -0.76, "Cl": -0.73}, "mean_basin_volumes_Å3": {"Li": 3.9, "Pb": 23.9, "Br": 37.3, "Cl": 30.8}}, "structure": {"cell": {"a": 4.163, "b": 15.956, "c": 7.706}, "sites": [["Li", "4a", 0, 0, 0], ["Pb", "4c", 0, 0.3126, 0.25], ["Br", "4c", 0, 0.4953, 0.25], ["Cl", "8f", 0, 0.1544, 0.4959]], "relaxed_in": "r²SCAN+rVV10", "starting_structure": "a calculated one from the Alexandria database"}, "ground_state": {"method": "r²SCAN+rVV10", "program": "our DFT code", "energy_above_hull_meV_per_atom": 52, "magnetic_order": "none"}, "run_times": {"this_property": ["Our DFT code, r²SCAN+rVV10 single point with Bader charges (10 atoms, 160 k-points): 20 s on 4 vCPUs (Intel Xeon)."]}}